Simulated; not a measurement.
{"formula": "TlHgMn2Cl8", "space_group": "P-1", "property": "refractive index and optical absorption", "method": {"name": "r²SCAN+U+rVV10 by independent particles, moved to HSE06's gap, without excitons, local fields, phonons or spin–orbit coupling", "program": "dft", "known_error": "We have no test on magnets, and in our tests on 54 other crystals with direct gaps over 1.2 eV, it missed the refractive index measured below the gap by 3% on average."}, "notes": ["HSE06 can hold up moments and open a false gap in a compound that is really a metal, as many with one d electron or a mixed valence are.", "The onsets share the error of HSE06's gap. In our tests on 44 magnetic insulators of 3d metals, HSE06 missed the measured gap, mostly an edge of absorption, by 0.7 eV on average, and was usually too wide.", "Coordinates of k are in the reciprocal axes of the conventional cell.", "The remaining notes are on the crystal's structure and ground state.", "In our tests on five chlorides and bromides, the gap in r²SCAN with a U was up to 1.5 eV too narrow.", "r²SCAN+U+rVV10 can choose the wrong magnetic order, or give one to a crystal that really has none."], "caution": "Some of these results are doubtful; see the notes after them.", "values": {"refractive_index_at_long_wavelengths": 2.84, "electronic_permittivity": 8.05, "refractive_index_at_589_nm": 1.96, "refractive_index_at_589_nm_by_polarisation": {"at 23° from c": 1.91, "at 43° from a": 1.95, "at 48° from a": 2.04}, "birefringence_at_long_wavelengths": 1.623, "birefringence_at_589_nm": 0.123, "abbe_number": null, "onset_of_direct_absorption_at_1_per_μm_eV": 0.53, "onset_above_band_gap_eV": 0.05, "onset_of_direct_absorption_at_10_per_μm_eV": 0.58, "direct_absorption_at_589_nm_per_μm": 6.6, "efficiency_of_an_ideal_solar_cell_0.5_μm_thick_by_direct_absorption_percent": 12.1}, "structure": {"cell": {"a": 6.22, "b": 6.221, "c": 9.278, "alpha": 68.14, "beta": 77.07, "gamma": 65.95}, "sites": [["Tl", "1a", 0, 0, 0], ["Hg", "1b", 0, 0, 0.5], ["Mn", "2i", 0.403, 0.4588, 0.2125], ["Cl", "2i", 0.0319, 0.4405, 0.3199], ["Cl", "2i", 0.3386, 0.3644, 0.9951], ["Cl", "2i", 0.3531, 0.7713, 0.3112], ["Cl", "2i", 0.3021, 0.9345, 0.6762]], "relaxed_in": "r²SCAN+U+rVV10 (U = 1.7 eV on Mn)", "starting_structure": "a calculated one from the Alexandria database"}, "ground_state": {"method": "r²SCAN+U+rVV10", "program": "dft", "energy_above_hull_meV_per_atom": 120, "magnetic_order": "ferromagnetic", "kind_of_order_is_decided_in_this_method": false}, "notes_on_the_results": {"notes": ["Every transition is moved up by 0.33 eV, which makes the least direct gap 0.53 eV, as in HSE06. The band gap in HSE06 is 0.48 eV, and without phonons nothing is absorbed between the two.", "The transition across r²SCAN+U+rVV10's least direct gap, at the zone-boundary point k = (0.5, 0, 0), is weak: its Kane energy 2|p|²/m is 0.28 eV, as a mean over polarisations. No transition at that point up to 3.0 eV higher has a mean Kane energy of 1 eV. But absorption is strong just above that gap, so the transition across the least direct gap doesn't describe the edge.", "The polarisations' onsets lie close together: their spread, from where one reaches 1 per μm to where all do, is 0.08 eV.", "Up to 8 eV, the mean ε₂, smoothed by 0.1 eV, has peaks of 10 at 0.6 eV, 2.3 at 1.5 eV, 0.92 at 3.1 eV and 4.3 at 6.6 eV.", "Light of 589 nm lies above the direct gap, so the index there is the real part of a complex one, which we haven't tested and which can change fast with the wavelength. The mean index doesn't rise from 656 nm to 486, where it is 1.98 and 1.88, so it has no Abbe number.", "Sunlight (AM1.5G) offers 66.8 mA/cm² above the band gap of 0.48 eV, of which a film 500 nm thick on a mirror, with no reflection at its front, absorbs 60.1. With only the radiative loss of a perfect absorber with that gap, a film's efficiency would be 12.1%. That is as uncertain as the absorption near the edge.", "The shift exceeds the gap that it corrects, so the strength of the absorption near the edge is uncertain. Where that absorption is strong, the index is uncertain too, even at long wavelengths. In a magnet one shift for all transitions is crude, and those within an ion's own shell, which colour many such crystals, are missing. If p, d or f levels of Tl and Hg form a band edge, spin–orbit coupling mixes them, which can brighten a weak or forbidden transition, though not one that parity forbids.", "The remaining notes are on the crystal's structure and ground state.", "The crystal's relaxation moved far from the starting structure.", "The crystal's strongest bonds, judged by their lengths, formed layers before its relaxation, and now form a three-dimensional network.", "The magnetic order is undecided, since the lowest states are too close to rank with confidence.", "The gap depends on the order: in r²SCAN+U+rVV10 and on the same k-points, another state, with opposed spins and no net moment, has a gap that is 0.09 eV wider."]}, "run_times": {"this_property": ["HSE06 single point with band energies, 3 runs (12 atoms, 24 k-points, spin-polarised): from 43 s (bands at 7 k-points) to 52 s (bands at 8 k-points) on 16 vCPUs (Intel Xeon), summing to 2.5 min.", "PBEsol+U single point, 2 runs (12 atoms, 12 k-points, spin-polarised): 4 s each on 4 vCPUs (AMD EPYC).", "PBEsol+U search for the lowest filling of the orbitals (12 atoms, 12 k-points, spin-polarised, light settings): 4 s on 4 vCPUs (AMD EPYC).", "r²SCAN+U+rVV10 single point with independent-particle optics (12 atoms, 144 k-points, 130 bands, k·p interpolation between the k-points, spin-polarised): 1.9 min on 16 vCPUs (Intel Xeon).", "r²SCAN+U+rVV10 single point with independent-particle optics (12 atoms, 144 k-points, 1 k-point for the optics, 26 empty bands, spin-polarised): 74 s on 16 vCPUs (Intel Xeon).", "Together these used 90 vCPU-minutes."]}}